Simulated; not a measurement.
{"formula": "Ba2Mn2As2O", "space_group": "C2/m", "property": "band gap", "method": {"name": "HSE06, without phonons or spin–orbit coupling", "program": "dft", "known_error": "In our tests on 44 magnetic insulators of 3d metals, HSE06 missed the measured gap, mostly an edge of absorption, by 0.7 eV on average, and was usually too wide."}, "notes": ["Coordinates of k are in the reciprocal axes of the conventional cell.", "The remaining notes are on the crystal's structure and ground state.", "r²SCAN can choose the wrong magnetic order, or give one to a crystal that really has none."], "structure": {"cell": {"a": 12.037, "b": 4.199, "c": 7.53, "beta": 121.79}, "sites": [["Ba", "4i", 0.4509, 0, 0.7035], ["Mn", "4i", 0.1865, 0, 0.0678], ["As", "4i", 0.1895, 0, 0.7304], ["O", "2a", 0, 0, 0]], "relaxed_in": "r²SCAN", "starting_structure": "a calculated one from the Materials Project"}, "values": {"band_gap_eV": 1.62, "gap_type": "direct", "valence_top_at": "zone-boundary point k = (1, 0, 0)", "conduction_bottom_at": "zone-boundary point k = (1, 0, 0)", "least_direct_gap_eV": 1.62}, "ground_state": {"method": "r²SCAN", "program": "dft", "energy_above_hull_meV_per_atom": 0, "band_gap_eV": 1.16, "magnetic_order": "antiferromagnetic"}, "run_times": {"this_property": ["HSE06 single point with band energies (7 atoms, 45 k-points, bands at 4 k-points, spin-polarised): 96 s on 16 vCPUs (AMD EPYC).", "PBEsol+U single point (7 atoms, 24 k-points, spin-polarised): 6 s on 4 vCPUs (AMD EPYC).", "HSE06 single point (7 atoms, 45 k-points, spin-polarised): 59 s on 16 vCPUs (AMD EPYC).", "Together these used 42 vCPU-minutes."]}}